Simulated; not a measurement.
{"formula": "Ba2SrCaSe4", "space_group": "P2/m", "property": "large polarons", "method": {"name": "r²SCAN+rVV10, by Fröhlich's model and Feynman's solution of it, from the band masses, the Born charges and the vibrations at Γ, with the response to a field in r²SCAN", "program": "dft", "known_error": "In our tests on six simple semiconductors and halides, the electrons' coupling lay within 20% of the value that follows from measurements in five (listed by Devreese, arXiv:cond-mat/0004497) and was half of it in CuCl (whose measured phonon we took from memory), and holes, edges of d or f bands and compounds of Pb, Bi or Po weren't tested."}, "notes": ["Spin–orbit coupling is left out. Where an edge is made of the levels of Se, other than s levels, it can change that carrier's mass severalfold, and the other values change with the mass.", "Masses are in electron masses, at the polar phonons' energy from each band edge, and α is the Fröhlich coupling. The model leaves out short-range forces, which can trap a carrier whatever its α.", "Here k is in the reciprocal vectors of the cell that is given.", "The remaining notes are on the crystal's structure and ground state.", "The gap in r²SCAN+rVV10 is typically 20 to 30% too narrow, by our tests."], "caution": "Some of these results are doubtful; see the notes after them.", "structure": {"cell": {"a": 7.763, "b": 4.484, "c": 7.786, "beta": 109.41}, "sites": [["Ba", "1a", 0, 0, 0], ["Ba", "1e", 0.5, 0.5, 0], ["Sr", "1f", 0, 0.5, 0.5], ["Ca", "1g", 0.5, 0, 0.5], ["Se", "2m", 0.2496, 0, 0.7316], ["Se", "2n", 0.2628, 0.5, 0.2718]], "relaxed_in": "r²SCAN+rVV10", "starting_structure": "a calculated one from the Alexandria database"}, "values": {"electron_frohlich_coupling": null, "electron_polaron_binding_meV": null, "electron_polaron_mass_m_e": null, "hole_frohlich_coupling": 2.2, "hole_polaron_binding_meV": 56, "hole_polaron_mass_m_e": 1.1, "mean_longitudinal_polar_phonon_meV": 25}, "ground_state": {"method": "r²SCAN+rVV10", "program": "dft", "energy_above_hull_meV_per_atom": 31, "magnetic_order": "none"}, "notes_on_the_results": {"notes": ["ε∞ is 4.92 and ε₀ is 11.6, and 1/ε∞ − 1/ε₀, as a mean over directions, is 0.117. The longitudinal polar modes that screen most lie between 21 and 27 meV.", "Electrons, at the zone-boundary point k = (0.5, 0.5, −0.5): the conductivity mass is 0.44, and α uses ⟨√m⟩² = 0.43. Summed over the polar modes, α is 1.82, and with a mean phonon of 25 meV the length √(ħ/2mω) is 19.0 Å. The polaron is bound by 45.8 meV, and its mass is 0.63. None of these numbers for the electrons counts as a value, since in r²SCAN+rVV10 another valley at Γ, or a flat stretch of the band, lies within 0.05 eV of their edge, and the model leaves that out.", "Holes, at Γ: the conductivity mass is 0.70, and α uses ⟨√m⟩² = 0.63. Summed over the polar modes, α is 2.20, and with a mean phonon of 25 meV the length √(ħ/2mω) is 15.7 Å. The polaron is bound by 55.7 meV, and its mass is 1.1. By direction and band, the masses run from about 0.28 to 0.91 or more, so one mass stands for them only roughly.", "Each band within 0.12 eV of an edge is calculated out to 0.4 Å⁻¹ from it, and interpolated smoothly between the calculated directions. The conductivity mass is from the carriers' mean squared speed in those bands, by Boltzmann's weights. Their kT is set to two fifths of the phonons' energy, so that a parabolic band's current would be carried at that energy.", "For the coupling and the range of masses, a band is taken as a parabola in each direction, which understates α and the polaron's mass where it flattens further out. Where it doesn't reach the phonons' energy, the parabola is fitted where it comes nearest to that, and is rough. In the coupling, a split-off band counts by its Boltzmann factor at 300 K, or is left out if it's over 0.04 eV away and flat in some direction. A polaron's mass is the conductivity mass times the factor that Feynman's whole solution gives for the ellipsoid that best fits its band."]}, "run_times": {"this_property": ["r²SCAN+rVV10 finite-difference Γ-point phonons with their ground state (8 atoms, 54 k-points): 91 s on 16 vCPUs (Intel Xeon).", "r²SCAN DFPT permittivity and Born charges with their ground state (8 atoms, 54 k-points, further k-points of its own for the field's response): 34 s on 16 vCPUs (Intel Xeon).", "r²SCAN+rVV10 single point with band energies, 2 runs (8 atoms, 36 k-points, bands at 105 k-points): 10 s each on 16 vCPUs (Intel Xeon).", "r²SCAN+rVV10 single point with band energies, 2 runs (8 atoms, 36 k-points, bands at 5 k-points): 12 to 13 s each on 4 vCPUs (Intel Xeon).", "Together these used 40 vCPU-minutes."]}}